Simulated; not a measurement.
{"formula": "BaPdAuBi2", "space_group": "P2_1/m", "property": "orbital make-up of the electronic states", "method": {"name": "r²SCAN+rVV10, with Löwdin's projections of the states", "program": "our DFT code", "known_error": "In our tests on 61 crystals, our DFT code and VASP agreed within 0.05 eV on a centre and 1 point on a share nine times in ten, but another choice of orbitals often changes a share by 10 to 60% of itself, and typically moves a centre by 0.1 eV, or by 0.3 for an early metal's d and 0.7 for a metal's p."}, "notes": ["Our DFT code projects the states on free atoms' orbitals, made orthogonal by Löwdin's method, and our own script averages over energy, so counts and shares are approximate.", "A shell's centre is the mean energy of the middle 80% of its filled states, over all its element's atoms, and its marks are the means around their 10% and 90% points. Its count includes its share of the bonds, so a formally empty shell has one too.", "Energies are from the Fermi level, and states are counted down to −12 eV, or −17 for Ba 5p, Bi 6s and Bi 6p. A shell may have gaps between its marks, so its centre is a mean and needn't be a level. Weight in a distant band can pull a mark far out, and the centre too.", "Densities of states are of both spins, and are converged to about 5%, except beside narrow peaks and in dips. Those at the Fermi level are averaged over about 0.1 eV, so beside a steep edge they take in its tail.", "The rest of the states lies in shells that aren't named, such as most elements' outer s, or in no orbital, as between the atoms. Most metals' empty p shells aren't projected on, so their neighbours' counts and shares take in part of that weight.", "The empty d shell of Ba is projected on for the shares, and not for the counts.", "The d shell of Ba is wide enough to take in part of the neighbours' states, so its weight at the Fermi level can be too high.", "These states are calculated without spin–orbit coupling, which would split Au 5d, Ba 5p and Bi 6p."], "structure": {"cell": {"a": 4.949, "b": 4.832, "c": 11.431, "beta": 91.31}, "sites": [["Ba", "2e", 0.2332, 0.25, 0.2371], ["Pd", "2e", 0.8166, 0.25, 0.0025], ["Au", "2e", 0.2538, 0.25, 0.6458], ["Bi", "2e", 0.2989, 0.25, 0.8901], ["Bi", "2e", 0.7487, 0.25, 0.5019]], "relaxed_in": "r²SCAN+rVV10", "starting_structure": "a calculated one, made by putting other elements into a structure from the Materials Project or the Crystallography Open Database and relaxing it with the learned potential PET-OMat"}, "values": {"filled_shells": {"Ba 5p": {"electrons_per_atom": 6.0, "centre_eV": -13.84, "lower_mark_eV": -14.0, "upper_mark_eV": -13.4}, "Pd 4d": {"electrons_per_atom": 9.4, "centre_eV": -2.82, "lower_mark_eV": -4.1, "upper_mark_eV": -1.5}, "Au 5d": {"electrons_per_atom": 9.7, "centre_eV": -4.71, "lower_mark_eV": -5.4, "upper_mark_eV": -3.4}, "Bi 6s": {"electrons_per_atom": 1.8, "centre_eV": -11.07, "lower_mark_eV": -12.3, "upper_mark_eV": -5.4}, "Bi 6p": {"electrons_per_atom": 3.7, "centre_eV": -2.95, "lower_mark_eV": -5.8, "upper_mark_eV": -0.5}}, "states_at_the_fermi_level_per_eV_per_atom": 0.41, "mean_states_per_eV_per_atom_in_ranges_from_the_fermi_level": {"−1.5 to 0 eV": 0.53, "−0.3 to 0 eV": 0.47, "0 to 0.3 eV": 0.36, "0 to 1.5 eV": 0.29}, "shares_at_the_fermi_level_percent": {"Bi 6p": 50, "Ba 5d": 16, "Pd 4d": 16, "Au 5d": 4, "Bi 6s": 4, "the rest": 10}, "states_at_the_fermi_level_per_eV_per_atom_of_its_element": {"Ba 5d": 0.34, "Pd 4d": 0.34, "Au 5d": 0.09, "Bi 6s": 0.037, "Bi 6p": 0.52}}, "ground_state": {"method": "r²SCAN+rVV10", "program": "our DFT code", "energy_above_hull_meV_per_atom": 39, "magnetic_order": "none"}, "notes_on_the_results": {"notes": ["Within 1.5 eV of the Fermi level the density of states, per eV and atom and averaged over about 0.1 eV, is highest (0.64) at the lower end of that range. Within 1.5 eV of the Fermi level it is lowest (0.17) at +1.30 eV."]}, "run_times": {"this_property": ["Our DFT code, r²SCAN+rVV10 single point with density of states, 2 runs (10 atoms, 168 k-points, 1,092-point k-mesh for the density of states): 48 to 54 s each on 16 vCPUs (AMD EPYC).", "Of these, the runs added for the analysis of the shells (methods run: r²SCAN+rVV10) used 13 vCPU-minutes.", "Of these, the runs added for the analysis of the Fermi level (methods run: r²SCAN+rVV10) used 14 vCPU-minutes.", "A calculation may also rest on runs that weren't added for it."]}}